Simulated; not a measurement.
{"formula": "W2Ir9Pt", "space_group": "P4/mmm", "property": "relaxed structure and formation energy", "method": {"name": "r²SCAN", "program": "dft", "known_error": "On alloys and other crystals with few anions or none in our tests, it missed measured formation enthalpies by 0.05 eV per atom and volumes by 1.5% on average. Its competing phases and elements may have used any of our builds. Put on one zero, their energies agreed within 0.13 meV per atom in nine of ten, but about one magnetic run in fifty ended in another state."}, "notes": ["A learned potential took the relaxation's first steps, and DFT finished it. No distortion of lower symmetry was looked for, except any that an order of spins or orbitals brings, so the crystal may be unstable against one.", "The values with spin–orbit coupling rest on a further run, with no atom moved. All the others leave it out.", "The hull is built from a list of measured and predicted phases of these elements, in the same method. Most of those were relaxed by a learned potential and then loosely by DFT, which in a few left the potential's cell as it was.", "In our tests the cohesive energies of 22 transition metals missed by 0.4 eV per atom on average, and a compound carries its elements' errors in proportion.", "The states at the Fermi level are averaged over about 0.1 eV.", "A label such as Ir1 counts that element's sites, in the structure's order.", "The formation energy is relative to bcc W, fcc Ir and fcc Pt.", "Our list of phases has no other structure of this formula, so none was compared."], "structure": {"cell": {"a": 3.874, "c": 11.596}, "sites": [["W", "2g", 0, 0, 0.3279], ["Ir", "1c", 0.5, 0.5, 0], ["Ir", "2e", 0, 0.5, 0.5], ["Ir", "2h", 0.5, 0.5, 0.3352], ["Ir", "4i", 0, 0.5, 0.1731], ["Pt", "1a", 0, 0, 0]], "relaxed_in": "r²SCAN", "before_relaxation": {"source": "a calculated one from the Alexandria database", "space_group": "P4/mmm", "cell": {"a": 3.901, "c": 11.69}, "sites": [["W", "2g", 0, 0, 0.328], ["Ir", "1c", 0.5, 0.5, 0], ["Ir", "2e", 0, 0.5, 0.5], ["Ir", "2h", 0.5, 0.5, 0.3352], ["Ir", "4i", 0, 0.5, 0.173], ["Pt", "1a", 0, 0, 0]]}}, "values": {"formation_energy_eV_per_atom": -0.232, "energy_above_hull_meV_per_atom": 20, "cohesive_energy_eV_per_atom": 7.38, "band_gap_eV": 0.0, "states_at_fermi_level_per_eV_per_atom": 0.56, "unenhanced_sommerfeld_coefficient_mJ_per_K2_per_mol_of_atoms": 1.33, "density_g_per_cm3": 21.87, "volume_Å3_per_atom": 14.5, "magnetic_order": "none", "formation_energy_with_spin_orbit_eV_per_atom": -0.224, "band_gap_with_spin_orbit_eV": 0.0, "states_at_fermi_level_with_spin_orbit_per_eV_per_atom": 0.55, "dimensions_of_bonding": 3, "is_polar": false, "nearest_neighbours_Å": {"W–Ir": 2.64, "Ir–Ir": 2.7, "Ir–Pt": 2.74}, "neighbours": {"W": "12 Ir (4 at 2.64, 4 at 2.74 and 4 at 2.78 Å) [cuboctahedron]", "Ir1": "4 Pt at 2.74 Å and 8 Ir at 2.79 Å [cuboctahedron]", "Ir2": "8 Ir (4 at 2.72 and 4 at 2.74 Å) and 4 W at 2.78 Å [cuboctahedron]", "Ir3": "8 Ir (4 at 2.70 and 4 at 2.72 Å) and 4 W at 2.74 Å [cuboctahedron]", "Ir4": "2 W at 2.64 Å, 8 Ir (2 at 2.70, 4 at 2.74 and 2 at 2.79 Å) and 2 Pt at 2.79 Å [cuboctahedron]", "Pt": "12 Ir (4 at 2.74 and 8 at 2.79 Å) [cuboctahedron]"}, "shortest_distances_of_other_pairs_Å": {"W–Pt": 3.8, "W–W": 3.87, "Pt–Pt": 3.87}, "lowest_mixture_of_other_formulas": [{"formula": "WIr8", "space_group": "I4/mmm", "share_of_atoms": 0.506, "formation_energy_eV_per_atom": -0.169, "structure_is_from": "Alexandria"}, {"formula": "WIr3", "space_group": "P6_3/mmc", "share_of_atoms": 0.4, "formation_energy_eV_per_atom": -0.367, "structure_is_from": "the Materials Project"}, {"formula": "WPt8", "space_group": "I4/mmm", "share_of_atoms": 0.094, "formation_energy_eV_per_atom": -0.208, "structure_is_from": "OQMD"}], "energy_above_that_mixture_meV_per_atom": 20}, "notes_on_the_results": {"notes": ["No lower state came from starting with parallel or opposed spins."]}, "run_times": {"relaxation_and_ground_state": ["The learned potential PET-MAD, first guess at the structure, which DFT may not use (12 atoms): 14 s on 4 vCPUs (AMD EPYC).", "r²SCAN single point, 11 runs (12 atoms): from 12 s (243 k-points, light settings) to 43 s (243 k-points, spin-polarised, light settings) on 4 vCPUs (Intel Xeon), summing to 4.6 min.", "r²SCAN single point, 2 runs (24 atoms, spin-polarised, light settings): 38 s (100 k-points) and 46 s (98 k-points) on 16 vCPUs (Intel Xeon).", "r²SCAN relaxation, 2 runs (12 atoms): 12 s (486 k-points, 4 steps) and 15 s (256 k-points, 5 steps) on 16 vCPUs (Intel Xeon).", "r²SCAN single point with band energies (12 atoms, 256 k-points, bands at 126 k-points): 16 s on 16 vCPUs (Intel Xeon).", "r²SCAN single point with density of states (12 atoms, 128 k-points, 1,024-point k-mesh for the density of states): 29 s on 4 vCPUs (Intel Xeon).", "r²SCAN+SOC single point with density of states (12 atoms, 128 k-points, 1,024-point k-mesh for the density of states): 41 s on 16 vCPUs (Intel Xeon).", "Together these used 66 vCPU-minutes."]}}